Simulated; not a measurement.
{"series": "The ions of MBr5, in the gas", "what_changes": "the central atom, M", "about": "These values are gathered from the members' own records, and the series may have further members that aren't given here. A pair of members is compared in the methods that have both. The methods disagree on it if two put it in opposite orders, each by more than any stated margin, and it's otherwise too close to tell if one is within that margin. Signs are counted likewise. A percentage is null where the mean size is within the margin. Agreement between methods doesn't show that they're right.", "quantities": [{"quantity": "the vertical ionisation energy, in eV", "methods_and_checks": ["Single points in PySCF, in a triple-zeta basis with diffuse functions (quadruple zeta for CCSD(T)), on ωB97X-D3(BJ) structures, with a shared spin–orbit shift and, unless the value is vertical, zero-point energy. A member may never have been made. The check that follows covers only the members that are marked as within it. On 24 measured vertical ionisation energies of transition metals' compounds (d⁰ and d¹⁰ halides and oxides, metallocenes and two carbonyls), ωB97M-V is off by a mean of 0.22 eV (2.3%), which passes the limit of 5% that was set beforehand, as do its trends."], "members": [{"member": "NbBr5", "ωB97M-V": 10.1, "PBE0-D3(BJ)": 9.71, "r²SCAN-D4": 9.48, "B2GP-PLYP-D3(BJ)": 9.94, "CCSD(T)": 9.97}, {"member": "TaBr5", "ωB97M-V": 10.16, "PBE0-D3(BJ)": 9.73, "r²SCAN-D4": 9.49, "B2GP-PLYP-D3(BJ)": 10.02, "CCSD(T)": 10.04}, {"member": "MoBr5", "note": "ωB97M-V is 0.44 eV from CCSD(T) for this value, so the main value is unsure.", "ωB97M-V": 9.14, "PBE0-D3(BJ)": 8.77, "r²SCAN-D4": 8.43, "B2GP-PLYP-D3(BJ)": 8.31, "CCSD(T)": 8.7}, {"member": "WBr5", "note": "ωB97M-V is 0.39 eV from CCSD(T) for this value, so the main value is unsure.", "ωB97M-V": 8.65, "PBE0-D3(BJ)": 8.28, "r²SCAN-D4": 8.02, "B2GP-PLYP-D3(BJ)": 7.98, "CCSD(T)": 8.27}, {"member": "ReBr5", "note": "ωB97M-V is 0.40 eV from CCSD(T) for this value, so the main value is unsure. In the reference determinant of B2GP-PLYP-D3(BJ), ReBr5⁺ at the neutral's structure is a mixture of spins (⟨S²⟩ is 1.23, against 0.75 for a pure doublet), which makes B2GP-PLYP-D3(BJ) less sure.", "ωB97M-V": 9.22, "PBE0-D3(BJ)": 8.8, "r²SCAN-D4": 8.51, "B2GP-PLYP-D3(BJ)": 8.71, "CCSD(T)": 8.82}], "agreement": {"margin": 0.05, "all methods": {"on_each_member's_sign": {"agree": 5, "disagree": 0}, "on_each_pair's_order": {"agree": 8, "disagree": 0, "too_close_to_tell": 2}}, "PBE0-D3(BJ) against ωB97M-V": {"on_each_member's_sign": {"agree": 5, "disagree": 0}, "on_each_pair's_order": {"agree": 8, "disagree": 0, "too_close_to_tell": 2}, "mean_difference": -0.396, "mean_absolute_difference_as_percent_of_the_mean_size": 4.2, "mean_absolute_difference_in_changes_between_members_as_percent_of_their_mean_size": 4.3}, "r²SCAN-D4 against ωB97M-V": {"on_each_member's_sign": {"agree": 5, "disagree": 0}, "on_each_pair's_order": {"agree": 9, "disagree": 0, "too_close_to_tell": 1}, "mean_difference": -0.668, "mean_absolute_difference_as_percent_of_the_mean_size": 7.1, "mean_absolute_difference_in_changes_between_members_as_percent_of_their_mean_size": 6.5}, "B2GP-PLYP-D3(BJ) against ωB97M-V": {"on_each_member's_sign": {"agree": 5, "disagree": 0}, "on_each_pair's_order": {"agree": 10, "disagree": 0}, "mean_difference": -0.462, "mean_absolute_difference_as_percent_of_the_mean_size": 4.9, "mean_absolute_difference_in_changes_between_members_as_percent_of_their_mean_size": 47.5}, "CCSD(T) against ωB97M-V": {"on_each_member's_sign": {"agree": 5, "disagree": 0}, "on_each_pair's_order": {"agree": 10, "disagree": 0}, "mean_difference": -0.294, "mean_absolute_difference_as_percent_of_the_mean_size": 3.1, "mean_absolute_difference_in_changes_between_members_as_percent_of_their_mean_size": 22.9}}}, {"quantity": "the adiabatic ionisation energy, in eV", "methods_and_checks": ["Single points in PySCF, in a triple-zeta basis with diffuse functions (quadruple zeta for CCSD(T)), on ωB97X-D3(BJ) structures, with a shared spin–orbit shift and, unless the value is vertical, zero-point energy. A member may never have been made. Each ion has the lowest form that any start reached. Other isomers weren't searched for, and may lie lower. The check that follows covers only the members that are marked as within it. On 23 measured adiabatic ionisation energies of transition metals' compounds (small oxides, carbonyls, Cp compounds and three monofluorides), ωB97M-V is off by a mean of 0.22 eV (2.9%), which passes the limit of 5% that was set beforehand, as do its trends."], "members": [{"member": "NbBr5", "note": "NbBr5⁺ has 1 new Br–Br contact at a bonding distance (2.74 Å). So this value isn't comparable with an intact ion's.", "ωB97M-V": 9.21, "PBE0-D3(BJ)": 9.07, "r²SCAN-D4": 9.07, "B2GP-PLYP-D3(BJ)": 9.13, "CCSD(T)": 9.22}, {"member": "TaBr5", "note": "TaBr5⁺ has 1 new Br–Br contact at a bonding distance (2.75 Å). So this value isn't comparable with an intact ion's.", "ωB97M-V": 9.3, "PBE0-D3(BJ)": 9.14, "r²SCAN-D4": 9.13, "B2GP-PLYP-D3(BJ)": 9.22, "CCSD(T)": 9.31}, {"member": "MoBr5", "note": "ωB97M-V is 0.35 eV from CCSD(T) for this value, so the main value is unsure. The triplet of MoBr5⁺ lies too close to its singlet to be sure of its spin.", "ωB97M-V": 9.1, "PBE0-D3(BJ)": 8.75, "r²SCAN-D4": 8.48, "B2GP-PLYP-D3(BJ)": 8.37, "CCSD(T)": 8.75}, {"member": "WBr5", "ωB97M-V": 8.56, "PBE0-D3(BJ)": 8.21, "r²SCAN-D4": 8.01, "B2GP-PLYP-D3(BJ)": 7.99, "CCSD(T)": 8.28}, {"member": "ReBr5", "ωB97M-V": 9.18, "PBE0-D3(BJ)": 8.86, "r²SCAN-D4": 8.68, "B2GP-PLYP-D3(BJ)": 8.59, "CCSD(T)": 8.89}], "agreement": {"margin": 0.05, "all methods": {"on_each_member's_sign": {"agree": 5, "disagree": 0}, "on_each_pair's_order": {"agree": 9, "disagree": 0, "too_close_to_tell": 1}}, "PBE0-D3(BJ) against ωB97M-V": {"on_each_member's_sign": {"agree": 5, "disagree": 0}, "on_each_pair's_order": {"agree": 9, "disagree": 0, "too_close_to_tell": 1}, "mean_difference": -0.264, "mean_absolute_difference_as_percent_of_the_mean_size": 2.9, "mean_absolute_difference_in_changes_between_members_as_percent_of_their_mean_size": 38.4}, "r²SCAN-D4 against ωB97M-V": {"on_each_member's_sign": {"agree": 5, "disagree": 0}, "on_each_pair's_order": {"agree": 9, "disagree": 0, "too_close_to_tell": 1}, "mean_difference": -0.396, "mean_absolute_difference_as_percent_of_the_mean_size": 4.4, "mean_absolute_difference_in_changes_between_members_as_percent_of_their_mean_size": 84.3}, "B2GP-PLYP-D3(BJ) against ωB97M-V": {"on_each_member's_sign": {"agree": 5, "disagree": 0}, "on_each_pair's_order": {"agree": 9, "disagree": 0, "too_close_to_tell": 1}, "mean_difference": -0.41, "mean_absolute_difference_as_percent_of_the_mean_size": 4.5, "mean_absolute_difference_in_changes_between_members_as_percent_of_their_mean_size": 113.8}, "CCSD(T) against ωB97M-V": {"on_each_member's_sign": {"agree": 5, "disagree": 0}, "on_each_pair's_order": {"agree": 9, "disagree": 0, "too_close_to_tell": 1}, "mean_difference": -0.18, "mean_absolute_difference_as_percent_of_the_mean_size": 2.1, "mean_absolute_difference_in_changes_between_members_as_percent_of_their_mean_size": 64.2}}}, {"quantity": "the adiabatic electron affinity, in eV", "methods_and_checks": ["Single points in PySCF, in a triple-zeta basis with diffuse functions (quadruple zeta for CCSD(T)), on ωB97X-D3(BJ) structures, with a shared spin–orbit shift and, unless the value is vertical, zero-point energy. A member may never have been made. Each ion has the lowest form that any start reached. Other isomers weren't searched for, and may lie lower. The check that follows covers only the members that are marked as within it. On 36 measured adiabatic electron affinities of transition metals' compounds (mostly oxides and carbonyls, with only two halides), ωB97M-V is off by a mean of 0.20 eV (9.8%), which passes the limit of 12% that was set beforehand, as do its trends."], "members": [{"member": "NbBr5", "ωB97M-V": 3.62, "PBE0-D3(BJ)": 3.3, "r²SCAN-D4": 3.11, "B2GP-PLYP-D3(BJ)": 3.13, "CCSD(T)": 3.38}, {"member": "TaBr5", "ωB97M-V": 3.0, "PBE0-D3(BJ)": 2.71, "r²SCAN-D4": 2.56, "B2GP-PLYP-D3(BJ)": 2.62, "CCSD(T)": 2.83}, {"member": "MoBr5", "ωB97M-V": 4.44, "PBE0-D3(BJ)": 4.12, "r²SCAN-D4": 3.94, "B2GP-PLYP-D3(BJ)": 3.87, "CCSD(T)": 4.19}, {"member": "WBr5", "ωB97M-V": 3.73, "PBE0-D3(BJ)": 3.4, "r²SCAN-D4": 3.24, "B2GP-PLYP-D3(BJ)": 3.29, "CCSD(T)": 3.56}, {"member": "ReBr5", "ωB97M-V": 4.09, "PBE0-D3(BJ)": 3.77, "r²SCAN-D4": 3.6, "B2GP-PLYP-D3(BJ)": 3.64, "CCSD(T)": 3.95}], "agreement": {"margin": 0.05, "all methods": {"on_each_member's_sign": {"agree": 5, "disagree": 0}, "on_each_pair's_order": {"agree": 10, "disagree": 0}}, "PBE0-D3(BJ) against ωB97M-V": {"on_each_member's_sign": {"agree": 5, "disagree": 0}, "on_each_pair's_order": {"agree": 10, "disagree": 0}, "mean_difference": -0.316, "mean_absolute_difference_as_percent_of_the_mean_size": 8.4, "mean_absolute_difference_in_changes_between_members_as_percent_of_their_mean_size": 2.4}, "r²SCAN-D4 against ωB97M-V": {"on_each_member's_sign": {"agree": 5, "disagree": 0}, "on_each_pair's_order": {"agree": 10, "disagree": 0}, "mean_difference": -0.486, "mean_absolute_difference_as_percent_of_the_mean_size": 12.9, "mean_absolute_difference_in_changes_between_members_as_percent_of_their_mean_size": 4.5}, "B2GP-PLYP-D3(BJ) against ωB97M-V": {"on_each_member's_sign": {"agree": 5, "disagree": 0}, "on_each_pair's_order": {"agree": 10, "disagree": 0}, "mean_difference": -0.466, "mean_absolute_difference_as_percent_of_the_mean_size": 12.3, "mean_absolute_difference_in_changes_between_members_as_percent_of_their_mean_size": 12.8}, "CCSD(T) against ωB97M-V": {"on_each_member's_sign": {"agree": 5, "disagree": 0}, "on_each_pair's_order": {"agree": 10, "disagree": 0}, "mean_difference": -0.194, "mean_absolute_difference_as_percent_of_the_mean_size": 5.1, "mean_absolute_difference_in_changes_between_members_as_percent_of_their_mean_size": 8.7}}}, {"quantity": "the peak of the total cross section for ionisation by electrons, in Å²", "methods_and_checks": ["The binary-encounter-Bethe (BEB) model, on PySCF's Hartree–Fock orbitals with its threshold moved to DFT's ionisation energy, or on G₀W₀'s levels from ωB97X-D3(BJ). Both have core potentials beyond Ne. On 1 measured peak cross section of a transition metal's compound, BEB on Hartree–Fock's levels is off by 0.30 Å² (2.0%), but that is too few to judge."], "members": [{"member": "NbBr5", "BEB on Hartree–Fock's levels": 22.8, "BEB on G₀W₀'s levels": 26.3}, {"member": "TaBr5", "BEB on Hartree–Fock's levels": 22.7, "BEB on G₀W₀'s levels": 26.0}, {"member": "MoBr5", "BEB on Hartree–Fock's levels": 22.9, "BEB on G₀W₀'s levels": 27.0}, {"member": "WBr5", "BEB on Hartree–Fock's levels": 22.9, "BEB on G₀W₀'s levels": 26.9}, {"member": "ReBr5", "BEB on Hartree–Fock's levels": 23.1, "BEB on G₀W₀'s levels": 27.3}], "agreement": {"BEB on G₀W₀'s levels against BEB on Hartree–Fock's levels": {"on_each_member's_sign": {"agree": 5, "disagree": 0}, "on_each_pair's_order": {"agree": 9, "disagree": 0, "too_close_to_tell": 1}, "mean_difference": 3.82, "mean_absolute_difference_as_percent_of_the_mean_size": 16.7, "mean_absolute_difference_in_changes_between_members_as_percent_of_their_mean_size": 266.7}}}, {"quantity": "the mean static electronic polarisability, in Å³", "methods_and_checks": ["ωB97M-V without its VV10 term, in PySCF, with all electrons in x2c-TZVPPall and diffuse functions. The polarisability is the electronic part alone, from the dipole in small static fields. The check that follows covers only the members that are marked as within it. On 16 measured polarisabilities (of hydrides, halides, three metallocenes and OsO4), ωB97M-V is off by a mean of 0.31 Å³ (3.6%), which passes the limit of 6% that was set beforehand, as do its trends."], "members": [{"member": "NbBr5", "ωB97M-V": 24.0}, {"member": "TaBr5", "ωB97M-V": 23.2}, {"member": "MoBr5", "ωB97M-V": 24.0}, {"member": "WBr5", "ωB97M-V": 24.3}, {"member": "ReBr5", "ωB97M-V": 23.9}]}]}